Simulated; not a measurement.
{"formula": "CaAl2SiO6", "space_group": "Cc", "property": "point defect", "of": {"defect": "Mn on Al's site", "site": ["Al", "4a", 0.2972, 0.402, 0.9695]}, "method": {"name": "r²SCAN supercell at one k-point, searched from several starting structures in PBEsol, relaxed in VASP, given its energies by single points in our DFT code, corrected for its size, and set against HSE06's band edges", "program": "VASP 6.6.1 for the supercells' structures, with our DFT code for their energies, our DFT code for the band edges and the permittivity, and pydefect 0.10.1 for the correction", "known_error": "Twenty-nine levels of Ti to Cu, nearly all in tetrahedral semiconductors, were 0.2 eV from measured ones on average, but both in gaps of over 3.5 eV were 0.8 too high; formation energies were 0.5 eV off for Schottky and Frenkel pairs, nearly all in halides, and a like calculation of neutral oxygen vacancies was 0.8 eV off. All those tests but the oxygen vacancies' had VASP's energies for the supercells, and not our DFT code's. The cells weren't relaxed again in our DFT code, which would usually change the energies only slightly. A capture's relaxation and emission peak are more sensitive to that."}, "notes": ["The remaining notes are on the crystal's structure and ground state.", "The gap in r²SCAN is typically 20 to 30% too narrow, by our tests."], "caution": "Some of these results are doubtful; see the notes after them.", "structure": {"cell": {"a": 9.631, "b": 8.631, "c": 5.268, "beta": 105.91}, "sites": [["Ca", "4a", 0, 0.1866, 0], ["Al", "4a", 0.0081, 0.4107, 0.5208], ["Al", "4a", 0.2972, 0.402, 0.9695], ["Si", "4a", 0.2223, 0.0963, 0.5418], ["O", "4a", 0.1065, 0.4266, 0.8833], ["O", "4a", 0.1402, 0.2576, 0.4626], ["O", "4a", 0.1626, 0.0111, 0.7714], ["O", "4a", 0.3737, 0.4742, 0.7329], ["O", "4a", 0.3719, 0.2226, 0.0802], ["O", "4a", 0.3973, 0.0898, 0.634]], "relaxed_in": "r²SCAN", "starting_structure": "a calculated one from the Materials Project"}, "values": {"host_band_gap_eV": 6.64, "stable_charges": [2, 1, 0, -1, -2], "further_charges_may_be_stable": true, "transition_levels": [{"charges": "+2/+1", "above_valence_band_eV": 1.54, "below_conduction_band_eV": 5.1}, {"charges": "+1/0", "above_valence_band_eV": 3.1, "below_conduction_band_eV": 3.54}, {"charges": "0/-1", "above_valence_band_eV": 4.17, "below_conduction_band_eV": 2.47}, {"charges": "-1/-2", "above_valence_band_eV": 6.15, "below_conduction_band_eV": 0.5}], "formation_energy_with_fermi_level_at_valence_band_top_eV": {"+4": -2.49, "+3": -3.19, "+2": -3.33, "+1": -1.79, "0": 1.31, "-1": 5.49, "-2": 11.63, "-3": 18.6, "-4": null}, "formation_energy_with_fermi_level_in_mid_gap_eV": 1.31, "growth_for_these_energies": {"favours_the_defect": "most", "chemical_potentials_from_elements_at_0_K_eV": {"Mn": -2.14, "Al": -5.21}, "in_equilibrium_with": ["the phases into which the crystal would decompose, in its place", "solid Al₂O₃ from the Materials Project", "solid Ca₃Al₂Si₃O₁₂ from the Materials Project", "solid CaMn₆SiO₁₂ from the Materials Project"]}, "unpaired_electrons": {"+2": 2, "+1": 3, "0": 4, "-1": 5, "-2": 4}, "capture_of_a_carrier": {"charge_before": 1, "captures": "electron", "zero_phonon_line_eV": 3.54, "relaxation_energy_eV": 1.3, "mean_phonon_energy_meV": 94, "huang_rhys_factor": 13.9, "classical_barrier_to_nonradiative_capture_eV": 0.96, "emission_peak_if_radiative_eV": 2.24, "emission_width_at_300_K_eV": 0.84}}, "ground_state": {"method": "r²SCAN", "program": "our DFT code", "energy_above_hull_meV_per_atom": 56, "magnetic_order": "none"}, "notes_on_the_results": {"notes": ["Charges from +4 to −4 were calculated, in a supercell of 80 atoms whose images lie 9.6 Å apart. There, at one mean-value k-point, away from Γ, VASP relaxed 56 defect structures with PBEsol, and then, with r²SCAN, the best at each charge that the defect held. A relaxation stops, often at its first step in the second functional, once it is predicted to gain under 4 meV more in the first or 8 meV in the second, and that gain is counted. One that runs out of steps may have up to 50 meV left. The size correction (after Kumagai and Oba) uses a static permittivity of 8.5 to 9.5 by axis. Of two sites it is on the one that is lowest at a charge of +4, by 2.24 eV in PBEsol. Its other charges were started only there, and on another site its levels may differ.", "Aligned by the mean electrostatic potential, HSE06's valence-band top lies 0.85 eV below r²SCAN's, and its conduction-band bottom 0.18 eV above r²SCAN's, whose gap is 5.62 eV with the supercell's settings. Unless it is said below, a deep level stays put while those edges move, so its depth changes by that edge's shift.", "The formation energies and levels are from single points in our DFT code with r²SCAN, at the same k-point, on the structures that VASP relaxed: the perfect cell's and the defect's at charges of +4, +3, +2, +1, 0, −1, −2, −3 and −4. The elements' energies are our DFT code's too, as the chemical potentials are. The structures, the spins, the orbitals that decide which states count and the relaxation that follows a capture are VASP's. So are r²SCAN's own gap and band edges above, and the energy by which the perfect crystal traps a carrier, which therefore compares only roughly with the energies here.", "At a charge of +2, with two unpaired electrons and 90% of the atoms' spin on one Mn, it has 4 O at 1.67 to 1.72 Å, where Al had 4 O at 1.73 to 1.78 Å. At a charge of +1, with three unpaired electrons and 92% of the atoms' spin on one Mn, it has 4 O at 1.76 to 1.82 Å, where Al had 4 O at 1.73 to 1.78 Å. At a charge of 0, with four unpaired electrons and 93% of the atoms' spin on one Mn, it has 4 O at 1.83 to 1.94 Å, where Al had 4 O at 1.73 to 1.78 Å. At a charge of −1, with five unpaired electrons and 93% of the atoms' spin on one Mn, it has 4 O at 1.91 to 2.00 Å, where Al had 4 O at 1.73 to 1.78 Å. At a charge of −2, with four unpaired electrons and 91% of the atoms' spin on one Mn, it has 4 O at 1.86 to 2.00 Å, where Al had 4 O at 1.73 to 1.78 Å, and lies 0.3 Å off the site, and one Si atom has moved 0.9 Å towards the defect's site.", "These energies put the crystal 56 meV per atom above its competing phases of other formulas, so it is taken as level with them, which narrows the chemical potentials' range or fixes them.", "At a charge of +1 the defect can capture an electron from the conduction-band bottom, which frees 3.54 eV. The atoms then move, by 1.6 amu^½ Å in mass-weighted distance, and give 1.30 eV to phonons, so the emission peaks at 2.24 eV. Of that relaxation, 0.46 eV is the correction for the cell's size, mostly for the ions' polarisation beyond it. The motion and its forces are only those within the cell. By the forces that set off that motion, the phonons' mean energy is 94 meV, and so the Huang–Rhys factor is 14. That makes the band 0.82 eV wide at half its height in the cold, and 0.84 eV at 300 K. The two states' parabolas cross 0.96 eV up, which is the classical barrier to capture without light. Any error in HSE06's gap passes into these energies. Stiff modes rule the phonons' mean energy, so the Huang–Rhys factor is a lower bound. This isn't the light of a transition within Mn's own d or f shells, which wasn't calculated. The electron is taken from its band's edge, though by this method it first traps itself in this crystal, by 0.59 eV, which would lower the zero-phonon line by as much. In our tests in GaN, this method's emission peaks were 0.15 to 0.9 eV too low.", "At a charge of +4 at least one starting structure didn't settle, or rearranged the whole cell, and is left out. Where Mn has a partly filled d or f shell, its levels are less sure, since r²SCAN misplaces such a shell. At a charge of +4 a state with two unpaired electrons lay lowest in PBEsol, but had some of its charge in a band. So the one that was kept, with no unpaired electrons, may be an excited state, and that charge more stable than it seems.", "O₂ is taken as no richer than at 1000 K and 1 bar, and all else is at 0 K. With the Fermi level less than 1.79 eV above the valence-band top, or near enough to the conduction-band bottom, its energy is below zero, so it would form until it had pushed the Fermi level back. No growth is in equilibrium with so unstable a crystal. Its own atoms' chemical potentials are on average 0.06 eV higher than those that are used, and one element's may be many times that, which would shift the formation energies, but not the levels.", "The size correction reaches 3.2 eV, so the energy at a charge of +4, +3, −3 and −4 is less sure. By this method, the last electron at a charge of −2 is bound hardly more deeply, if at all, than one that traps itself in the perfect crystal, which gains 0.59 eV with its self-interaction avoided. So it may belong or pass to the host, and that charge may not be stable. Only the nearest neighbours are listed, so longer bonds may be left out. HSE06 often makes so wide a gap too narrow, by a few tenths of an eV or, in the widest, by over 2 eV, so levels may lie further from one edge or both than is given, and one just inside the true gap may be missed. The edges' error also passes into the formation energies of charged states, and of those with a shallow or localised carrier.", "At one or more charges, the potentials at the distant atoms, on which the correction for the supercell's size is aligned, disagree among themselves. So that correction is unusually uncertain there, and the values that it's likeliest to spoil aren't given.", "The remaining notes are on the crystal's structure and ground state.", "Another structure of this formula, one from the Materials Project in space group C2, lies 36 meV per atom below the crystal."]}, "run_times": {"this_property": ["Our DFT code, r²SCAN single point (20 atoms, 45 k-points): 17 s on 4 vCPUs (Intel Xeon).", "Our DFT code, HSE06 single point with band energies (20 atoms, 30 k-points, bands at 1 k-point): 30 s on 16 vCPUs (AMD EPYC).", "Our DFT code, r²SCAN single point with band energies (20 atoms, 90 k-points, bands at 4 k-points): 17 s on 4 vCPUs (Intel Xeon).", "Our DFT code, r²SCAN DFPT Γ-point phonons, permittivity and Born charges with their ground state (20 atoms, 45 k-points, further k-points of its own for the field's response): 30 s on 16 vCPUs (AMD EPYC).", "pydefect, finite-size charge corrections, 58 runs: 2 to 5 s each on 4 vCPUs, summing to 2.6 min.", "Our DFT code, r²SCAN single point, 10 runs (80 atoms, 1 k-point): from 32 s to 86 s (spin-polarised, charged cell) on 4 vCPUs (Intel Xeon), summing to 9.7 min.", "Its runs, timed or not, include those on the perfect crystal, and any on an element, but not those behind its hull of competing phases."]}}